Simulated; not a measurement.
{"formula": "CaAg10Ga2", "space_group": "Fmmm", "property": "optical response and colour of a metal", "method": {"name": "r²SCAN", "program": "dft", "known_error": "In our tests on 21 metals, its reflectance near 633 nm missed the measured one by 4 percentage points in the median, but by 19 to 28 in copper, TiN and AuAl₂, and in an earlier test by 38 in VN."}, "notes": ["The spectrum is that of independent particles, without local fields or spin–orbit coupling. The free electrons' damping isn't calculated, but taken as 0.1 eV. The transitions between bands are smeared by 0.1 eV, and their lifetimes, which would smooth peaks and dips, are left out.", "A reflectance is a flat surface's at normal incidence, and the colour is that of its mirror reflection in daylight. They and ε are means over polarisations. The film is free-standing and has that mean ε, and the sunlight is AM1.5G. The sphere is far smaller than the wavelength, and a value for a range is a mean over photon energy.", "r²SCAN puts the filled d bands of Ag too high, so any transitions from them begin too low, in a true metal by some tenths of an eV.", "The lowest plasmon is taken as the first energy at which ε₁ rises through zero with an ε₂ under 2, or under 5 if that zero is sharp. The strongest peak of energy loss can lie far higher."], "structure": {"cell": {"a": 5.345, "b": 13.37, "c": 13.417}, "sites": [["Ca", "4a", 0, 0, 0], ["Ag", "8e", 0.25, 0.25, 0], ["Ag", "16m", 0, 0.1065, 0.3892], ["Ag", "16m", 0, 0.1739, 0.177], ["Ga", "8d", 0.25, 0, 0.25]], "relaxed_in": "r²SCAN", "starting_structure": "a calculated one from the Alexandria database"}, "values": {"unscreened_plasma_energy_of_free_electrons_eV": 5.66, "least_unscreened_plasma_energy_over_polarisations_eV": 5.2, "polarisation_of_plasmon_and_onset": "along a", "lowest_plasmon_eV": 7.19, "interband_onset_eV": null, "reflectance_percent": {"450 nm": 72, "550 nm": 79, "633 nm": 82, "650 nm": 82}, "permittivity_at_633_nm": {"ε1": -19, "ε2": 10}, "interband_ε2": {"0.5 eV": 124, "0.75 eV": 75, "1 eV": 47, "1.25 eV": 24, "1.5 eV": 20, "2 eV": 9.2, "3 eV": 4.5, "5 eV": 3.9}, "plasmonic_quality_−ε1/ε2_at_633_nm": 1.8, "colour_CIELAB": {"L*": 91, "a*": 0, "b*": 5, "C*": 5}, "sunlight_absorbed_by_an_opaque_piece_percent": 20, "daylight_through_a_10_nm_film_percent": 35, "width_of_hyperbolic_range_eV": 0.0, "absorption_of_a_small_sphere_in_water_um2_per_um3": {"400 to 700 nm": 22, "700 to 1350 nm": 2.4}, "mean_interband_ε2_from_800_to_2500_nm": 52}, "ground_state": {"method": "r²SCAN", "program": "dft", "energy_above_hull_meV_per_atom": 54, "magnetic_order": "none"}, "notes_on_the_results": {"notes": ["The free electrons' plasma energy is 5.66 eV (6.1 along a, 5.7 along b and 5.2 along c). The plasmon is given for light polarised along a, where the crystal conducts best. With the transitions between bands, the lowest plasmon lies at 7.19 eV, where that polarisation's ε₁ rises through zero and ε₂, with the free electrons' part, is 1.7. By axis, the lowest plasmons are: 7.19 eV along a, 7.93 eV (a zero at 3.96 eV is too damped) along b and 7.46 eV along c.", "Up to 8 eV, the mean ε₂ of the transitions between bands has a local peak of 4.9 at 4.4 eV. For light polarised along a, the ε₂ of the transitions between bands is already over 1 at 0.3 eV, the lowest energy that is looked at, so no onset is given. A clear window, in which it stays under 1 just above the plasmon, is looked for only where the plasmon lies under 5 eV.", "At 633 nm, by axis, ε is −21 + 7.3i along a, −19 + 9.8i along b and −16 + 13i along c. Depending on the polarisation, it reflects 87% along a, 82% along b and 75% along c, a contrast of 12 points.", "Between 0.5 and 5 eV, a small sphere of it in water absorbs with its most prominent peak at 3.46 eV, where its cross-section for each volume is 111 μm² per μm³ and ε is −3.5 + 2.7i for the polarisation that absorbs most. The sphere's plasmon needs ε₁ near −3.5 and a small ε₂.", "From 7.20 eV to 7.92 eV, ε₁ is negative for one polarisation and positive for another, and that is the widest of several such stretches. But to count as hyperbolic it has to be larger in size than ε₂ in both, and no such range is 0.05 eV wide. Within that stretch it comes nearest at 7.52 eV, where ε is 0.23 + 1.8i along a, −0.26 + 2.1i along b and 0.05 + 1.9i along c."]}, "run_times": {"this_property": ["r²SCAN single point with independent-particle optics (13 atoms, 256 k-points, 128-point k-mesh for the optics, 191 bands, k·p interpolation between the k-points): 5.0 min on 4 vCPUs (Intel Xeon)."]}}